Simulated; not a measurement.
{"series": "Loss of NEt2 from Mo(NEt2)Z5 as a radical, in the gas", "what_changes": "the ligand Z, which stays", "about": "These values are gathered from the members' own records, and the series may have further members that aren't given here. A pair of members is compared in the methods that have both. The methods disagree on it if two put it in opposite orders, each by more than any stated margin, and it's otherwise too close to tell if one is within that margin. Signs are counted likewise. A percentage is null where the mean size is within the margin. Agreement between methods doesn't show that they're right.", "quantities": [{"quantity": "the reaction's enthalpy at 298 K, in kJ/mol", "methods_and_checks": ["Single points, in Gaussian bases, on PBE0-D3(BJ) structures, with shared vibrational and spin–orbit terms. CCSD(T) is in a triple-zeta basis, with MP2's correction to quadruple zeta. A member may never have been made. The check that follows covers only the members that are marked as within it. On 30 measured transition metals' bond enthalpies (nearly all to F, Cl or methyl, and none of them to Zr or Hf), ωB97M-V is off by a mean of 18 kJ/mol (4.8%), and passes the marks that were set beforehand."], "members": [{"member": "MoF5(NEt2) (Z = F)", "note": "ωB97M-V's reaction energy is 46 kJ/mol below CCSD(T)'s 242 (both electronic), so the main value is unsure.", "ωB97M-V": 181.5, "PBE0-D3(BJ)": 192.5, "r²SCAN-D4": 222.5, "ωB97M(2)": 220.4, "CCSD(T)": 227.5}, {"member": "MoCl5(NEt2) (Z = Cl)", "note": "ωB97M-V's reaction energy is 56 kJ/mol below CCSD(T)'s 177 (both electronic), so the main value is unsure. In ωB97M-V, MoCl5(NEt2) is a mixture of spins (⟨S²⟩ is 0.19, against 0.00 for a pure singlet), and its energy isn't corrected for that. The DFT code warned of MoCl5(NEt2) in r²SCAN-D4 (changed spin), so that method's value is less sure.", "ωB97M-V": 106.0, "PBE0-D3(BJ)": 125.3, "r²SCAN-D4": 145.4, "ωB97M(2)": 153.3, "CCSD(T)": 162.3}, {"member": "Mo(NEt2)6 (Z = NEt2, diethylamido)", "note": "By the learned potential, Mo(NEt2)6 has a rearranged form, with 1 C–H bond broken and 1 N–H bond formed and 2 Mo–N bonds broken, that is about 24 kJ/mol lower. The values are for the intact form.", "ωB97M-V": 84.4, "PBE0-D3(BJ)": 92.7, "r²SCAN-D4": 124.0, "ωB97M(2)": 151.6}], "agreement": {"margin": 4.0, "all methods": {"on_each_member's_sign": {"agree": 3, "disagree": 0}, "on_each_pair's_order": {"agree": 2, "disagree": 0, "too_close_to_tell": 1}}, "PBE0-D3(BJ) against ωB97M-V": {"on_each_member's_sign": {"agree": 3, "disagree": 0}, "on_each_pair's_order": {"agree": 3, "disagree": 0}, "mean_difference": 12.9, "mean_absolute_difference_as_percent_of_the_mean_size": 10.4, "mean_absolute_difference_in_changes_between_members_as_percent_of_their_mean_size": 11.3}, "r²SCAN-D4 against ωB97M-V": {"on_each_member's_sign": {"agree": 3, "disagree": 0}, "on_each_pair's_order": {"agree": 3, "disagree": 0}, "mean_difference": 40.0, "mean_absolute_difference_as_percent_of_the_mean_size": 32.3, "mean_absolute_difference_in_changes_between_members_as_percent_of_their_mean_size": 1.6}, "ωB97M(2) against ωB97M-V": {"on_each_member's_sign": {"agree": 3, "disagree": 0}, "on_each_pair's_order": {"agree": 2, "disagree": 0, "too_close_to_tell": 1}, "mean_difference": 51.1, "mean_absolute_difference_as_percent_of_the_mean_size": 41.2, "mean_absolute_difference_in_changes_between_members_as_percent_of_their_mean_size": 29.1}, "CCSD(T) against ωB97M-V": {"on_each_member's_sign": {"agree": 2, "disagree": 0}, "on_each_pair's_order": {"agree": 1, "disagree": 0}, "mean_difference": 51.2, "mean_absolute_difference_as_percent_of_the_mean_size": 35.6, "mean_absolute_difference_in_changes_between_members_as_percent_of_their_mean_size": 13.6}}}, {"quantity": "the length of the bond that breaks, in Å", "methods_and_checks": ["Relaxed in PBE0-D3(BJ), in the DFT code. On 33 measured gas-phase bond lengths, PBE0-D3(BJ) is off by a mean of 0.009 Å (0.5%), and passes the marks that were set beforehand."], "members": [{"member": "MoF5(NEt2) (Z = F)", "PBE0-D3(BJ)": 1.906}, {"member": "MoCl5(NEt2) (Z = Cl)", "PBE0-D3(BJ)": 1.928}, {"member": "Mo(NEt2)6 (Z = NEt2, diethylamido)", "PBE0-D3(BJ)": 2.051}]}]}